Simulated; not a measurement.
{"formula": "BaInBi", "space_group": "Pnma", "property": "electric field gradients and quadrupole couplings", "method": {"name": "r²SCAN+rVV10", "program": "dft", "known_error": "In our tests on 74 crystals, 83 quadrupole couplings of various elements lay typically 10% from the measured ones, and within 25% four times in five, though small ones can be far off."}, "notes": ["The gradients are for atoms at rest. Vzz is the tensor's principal value of largest size. A coupling is the size of eQVzz/h, for the isotope's tabulated quadrupole moment Q (Stone, IAEA, INDC(NDS)-0833, 2021, and for Bi arXiv:2503.19488). The gradients are calculated with harder PAW data than usual, which can change the gradients at elements other than Bi by about a tenth.", "Spin–orbit coupling is left out, which can move the gradients at and beside In and Bi. In our tests it moved some heavy elements' by next to nothing, and Bi's in Bi₂Se₃ by over half.", "The remaining notes are on the crystal's structure and ground state.", "Without spin–orbit coupling, the gap in r²SCAN+rVV10 of a compound of Pb, Bi or Po can be far wider than the real one, as it is in PbTe and Bi₂Te₃.", "With spin–orbit coupling a gap in r²SCAN+rVV10 is usually too narrow, so it needn't be nearer the real one than the gap without."], "caution": "Some of these results are doubtful; see the notes after them.", "structure": {"cell": {"a": 15.965, "b": 4.614, "c": 6.114}, "sites": [["Ba", "4c", 0.1462, 0.25, 0.1407], ["In", "4c", 0.0108, 0.25, 0.7186], ["Bi", "4c", 0.3658, 0.25, 0.1234]], "relaxed_in": "r²SCAN+rVV10", "starting_structure": "a calculated one from the Alexandria database"}, "values": {"sites": {"Ba": {"Vzz_1e21_V_per_m2": -2.26, "asymmetry": 0.36, "isotope": "137Ba", "quadrupole_coupling_size_MHz": 12.9, "highest_NQR_line_MHz": 6.57}, "In": {"Vzz_1e21_V_per_m2": -6.2, "asymmetry": 0.06, "isotope": "115In", "quadrupole_coupling_size_MHz": 116, "highest_NQR_line_MHz": 19.3}, "Bi": {"Vzz_1e21_V_per_m2": -30.6, "asymmetry": 0.81, "Vzz_axis": "at 70° to its shortest bond (to In)", "isotope": "209Bi", "quadrupole_coupling_size_MHz": 312, "highest_NQR_line_MHz": 49.1}}}, "ground_state": {"method": "r²SCAN+rVV10", "program": "dft", "energy_above_hull_meV_per_atom": 115, "magnetic_order": "none"}, "notes_on_the_results": {"notes": ["By Löwdin's projections, Bi's p orbital along the axis of Vzz holds 1.29 electrons, and the two across it 1.13 each on average. These counts move charge from anions to cations, so they compare only between sites with like neighbours, and to about 0.03 electron. In our tests an imbalance of under 0.2 electron followed the gradient poorly.", "Where the asymmetry is near 1, Vzz's sign and axis say little.", "The remaining notes are on the crystal's structure and ground state.", "Another structure of this formula, one from Alexandria in space group P3m1, lies 67 meV per atom below the crystal."]}, "run_times": {"this_property": ["r²SCAN+rVV10 single point with electric field gradients (12 atoms, 84 k-points, 800 eV cutoff): 3.0 min on 4 vCPUs (Intel Xeon).", "r²SCAN+rVV10 single point (12 atoms, 84 k-points): 59 s on 4 vCPUs (Intel Xeon).", "Together these used 16 vCPU-minutes."]}}